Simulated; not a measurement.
{"material": "amorphous SiO₂/largely crystalline HfO₂ with an oxide layer of 75% Zr and 25% La", "family": "dipole layers between amorphous silica and largely crystalline hafnia", "design": {"dopant": "La", "codopant": "Zr", "share": 75}, "added_cations_1e14_per_cm2": {"La": 1.81, "Zr": 5.44}, "method": "Learned potentials made this structure. NEP89 quenched the two films, and PET-MAD relaxed them, and then, with every mass set to 25 u, melted the middle of the stack at 5000 K, held it at 3200 K for 4.5 ps, cooled it to 1400 K in 9 ps and then to 100 K, and relaxed it. r²SCAN at 500 eV (PAW, Γ point, dipole correction) then relaxed it for up to 12 steps, towards 0.12 eV/Å. Atoms tagged 0 stayed where the potentials put them, and those tagged 2 moved as one body. The undoped stacks' and crystalline oxides' values were calculated beforehand in the DFT code, with the same PAW files. A threshold shift is the vacuum step of a blank, which is the same stack with a layer of HfO₂, less this stack's.", "check_against_measurements": "This method missed its check: for six elements, differences between mean shifts were 0.32 V off, where 0.25 was allowed and predicting no change gives 0.44. That supports a large change's direction, and not its size. The other quantities are unchecked. No measured shift was compared for Zr.", "limits": "There is no silicon channel, gate metal or fixed charge, and the layer was put at the interface by hand. The potentials have no explicit long-range electrostatics. PET-MAD's energies favour large dipoles more than r²SCAN's do, so it probably exaggerates differences between layers. The slab's free faces can set its gap. The melt's height is fixed by an assumed volume for each oxide, which the added thickness mostly repeats.", "note": "This is one small glass. Its step scatters from glass to glass by 0.6 to 1.2 V, depending on the layer, so only the mean of many is a prediction. A state's shares are as the DFT code divides it among the atoms, and another division would give other shares.", "zero_of_the_shifts": "The blank only adds HfO₂ to HfO₂, which should shift nothing, yet its vacuum step lies 0.26 ± 0.05 V from that of the stack with no layer, for an unknown cause. So the zero of these shifts is unsure by about that much, and those from the blank were mostly more negative than the measured ones. This layer's mean shift is negative from the blank and positive from the stack with no layer, so the calculation doesn't show which way it moves a threshold.", "threshold_shift_of_all_cells_V": {"mean": -0.254, "standard_error": 0.067, "cells": 128, "mean_from_the_stack_with_no_layer": 0.01}, "r2SCAN": {"vacuum_step_hafnia_less_silica_eV": -1.367, "slab_gap_eV": 4.465, "highest_filled_state_shares": {"Si": 0.0, "O": 0.95, "Hf": 0.04, "La": 0.0, "Zr": 0.01}, "lowest_empty_state_shares": {"Si": 0.0, "O": 0.4, "Hf": 0.36, "La": 0.02, "Zr": 0.22}, "threshold_shift_V": -0.038, "largest_force_left_eV_per_angstrom": 2.06, "dopants": {"La": {"effective_coordination_number": 5.28, "oxygen_bond_angstrom": 2.432, "share_of_its_oxygens_on_Si": 0.42, "share_of_its_oxygens_on_Hf": 0.5}, "Zr": {"effective_coordination_number": 5.28, "oxygen_bond_angstrom": 2.082, "share_of_its_oxygens_on_Si": 0.27, "share_of_its_oxygens_on_Hf": 0.58}}, "Si_O_Si_bridges": 44, "oxygens_on_one_Si": 8, "O_O_bonds": 0}, "structure_from_the_learned_potentials": {"cell_angstrom": [10.5, 10.5, 29.0], "elements": "Si O Si O O Si Si O Si O O O O Si O Si O O O O Si O Si O O Si Si Si O O O O Si O O Si O O O Si O O O Si O Si O O O O O O O Si Si O O O O O O O Si Si Si O Si O O Si O O O Hf O O O Hf Hf O Hf O O O O O O O O O O Hf O O O Hf O O O Hf O O O O O Hf O O O Hf O Hf O Hf Hf O Hf O O O O O Hf Hf O Hf Hf O O O Hf O Hf Hf O O Hf O O O Hf O Hf Hf O O O O La O O O La Zr O O O O Zr Zr O Zr O Zr O O Zr", "tags": "00001100011011111111101000011110101011010100110101001100111000000000110012211121221212212221111111212211222122122122121112221111221221122122211111111111111111111111111", "positions_angstrom": [[4.75, 7.036, 8.615], [2.42, 5.132, 5.869], [0.911, 1.338, 6.134], [9.968, 1.146, 5.365], [8.01, 0.782, 12.401], [7.437, 5.755, 9.273], [4.015, 5.354, 6.247], [6.361, 6.863, 8.825], [9.177, 10.267, 5.798], [10.311, 8.259, 9.895], [5.547, 0.442, 11.884], [8.077, 5.046, 7.968], [1.565, 0.806, 13.929], [4.202, 0.458, 11.012], [6.783, 4.729, 10.331], [9.276, 7.593, 10.974], [2.54, 4.828, 10.52], [0.742, 3.941, 15.006], [4.502, 0.873, 9.458], [2.179, 8.718, 9.338], [1.43, 4.668, 9.341], [4.184, 5.686, 7.856], [2.262, 8.841, 10.963], [8.884, 2.545, 8.08], [4.571, 6.675, 5.458], [6.017, 2.934, 6.222], [1.333, 4.062, 6.462], [6.828, 1.348, 11.472], [9.332, 6.157, 14.816], [7.317, 5.068, 13.005], [3.728, 9.443, 11.188], [9.097, 10.41, 7.438], [10.041, 2.611, 10.808], [2.568, 8.235, 5.478], [3.026, 1.396, 11.714], [8.727, 3.839, 7.106], [8.275, 8.622, 11.684], [6.986, 1.219, 9.82], [7.56, 3.459, 6.017], [10.165, 7.088, 13.777], [10.188, 4.301, 6.469], [6.325, 2.823, 11.925], [1.618, 2.688, 5.628], [0.97, 7.788, 8.83], [1.077, 6.186, 8.92], [1.555, 0.861, 12.342], [4.386, 8.223, 7.554], [1.241, 9.908, 11.668], [6.209, 0.022, 7.474], [9.819, 1.219, 9.945], [0.701, 8.116, 7.296], [10.209, 9.089, 5.277], [0.225, 3.811, 9.967], [3.254, 6.17, 11.209], [6.171, 10.5, 5.844], [0.667, 1.459, 7.734], [8.617, 6.45, 10.078], [3.857, 5.543, 12.527], [4.175, 6.93, 10.108], [5.818, 1.536, 5.382], [7.659, 10.104, 5.268], [1.819, 3.884, 7.984], [4.148, 8.184, 5.932], [5.887, 1.155, 8.583], [1.2, 8.951, 5.992], [4.926, 4.071, 5.829], [9.696, 1.158, 8.324], [5.078, 9.391, 5.342], [0.594, 2.129, 11.955], [7.319, 4.092, 11.732], [1.77, 10.483, 6.004], [5.759, 2.565, 7.792], [1.855, 9.538, 18.186], [4.401, 2.482, 23.308], [0.401, 9.486, 21.72], [6.876, 4.094, 19.948], [1.656, 5.896, 18.261], [5.641, 9.477, 19.543], [7.067, 7.732, 22.205], [7.094, 9.503, 18.042], [4.404, 5.981, 23.307], [3.258, 0.733, 23.73], [4.414, 0.68, 19.333], [5.7, 7.731, 23.677], [2.046, 7.553, 16.488], [0.403, 5.984, 21.719], [5.651, 9.485, 21.721], [9.495, 4.226, 19.722], [0.448, 4.232, 23.674], [8.177, 2.482, 21.916], [8.179, 5.983, 21.914], [2.969, 4.288, 18.599], [6.918, 7.811, 20.025], [7.224, 2.254, 18.072], [9.642, 5.949, 17.707], [5.528, 5.985, 19.659], [2.278, 0.977, 16.375], [9.618, 0.755, 19.255], [8.507, 4.233, 23.727], [0.176, 5.948, 19.622], [5.648, 2.484, 21.721], [3.259, 7.733, 23.729], [4.558, 8.982, 17.501], [1.621, 7.751, 19.995], [0.398, 2.481, 21.717], [9.653, 2.481, 23.304], [3.257, 4.233, 23.732], [1.552, 0.79, 20.029], [5.699, 4.231, 23.677], [9.656, 9.482, 23.308], [6.74, 0.697, 20.154], [9.652, 5.981, 23.305], [0.451, 0.734, 23.677], [8.094, 4.171, 18.116], [1.816, 4.233, 22.204], [2.929, 9.483, 21.917], [2.752, 0.833, 18.311], [5.652, 5.982, 21.72], [4.239, 5.908, 18.049], [4.469, 3.357, 14.61], [1.525, 4.211, 20.121], [8.51, 0.734, 23.732], [4.403, 9.483, 23.306], [7.066, 0.733, 22.206], [7.082, 5.953, 18.371], [0.254, 9.447, 19.518], [8.232, 7.668, 18.298], [4.357, 4.246, 20.029], [2.926, 2.483, 21.919], [2.93, 5.982, 21.918], [5.703, 2.421, 19.533], [5.699, 0.734, 23.679], [1.816, 0.732, 22.202], [2.982, 7.678, 18.306], [6.496, 8.441, 14.096], [8.178, 9.483, 21.924], [1.818, 7.732, 22.203], [7.41, 10.405, 15.63], [8.509, 7.73, 23.731], [0.45, 7.734, 23.676], [7.065, 4.232, 22.203], [7.051, 4.386, 16.216], [4.814, 4.407, 16.163], [0.119, 2.52, 19.601], [5.294, 6.153, 15.342], [9.658, 9.2, 17.716], [9.744, 8.681, 14.081], [10.018, 6.801, 12.2], [1.104, 9.508, 15.563], [1.656, 2.611, 18.189], [2.717, 4.588, 16.412], [8.753, 3.322, 11.454], [2.82, 3.746, 13.321], [8.502, 0.617, 17.391], [1.162, 6.857, 14.333], [9.718, 2.861, 17.538], [7.525, 7.5, 16.351], [2.162, 7.351, 11.574], [6.172, 8.877, 16.075], [0.971, 5.808, 16.13], [9.983, 0.794, 15.984], [0.748, 2.352, 16.17], [9.609, 7.699, 19.811], [7.983, 9.57, 13.438], [4.45, 2.976, 17.828], [4.402, 7.783, 19.819], [7.21, 5.899, 14.856]]}, "structure_after_r2SCAN": {"cell_angstrom": [10.5, 10.5, 29.0], "elements": "Si O Si O O Si Si O Si O O O O Si O Si O O O O Si O Si O O Si Si Si O O O O Si O O Si O O O Si O O O Si O Si O O O O O O O Si Si O O O O O O O Si Si Si O Si O O Si O O O Hf O O O Hf Hf O Hf O O O O O O O O O O Hf O O O Hf O O O Hf O O O O O Hf O O O Hf O Hf O Hf Hf O Hf O O O O O Hf Hf O Hf Hf O O O Hf O Hf Hf O O Hf O O O Hf O Hf Hf O O O O La O O O La Zr O O O O Zr Zr O Zr O Zr O O Zr", "tags": "00001100011011111111101000011110101011010100110101001100111000000000110012211121221212212221111111212211222122122122121112221111221221122122211111111111111111111111111", "positions_angstrom": [[4.75, 7.036, 8.615], [2.42, 5.132, 5.869], [0.911, 1.338, 6.134], [9.968, 1.146, 5.365], [8.014, 0.688, 12.35], [7.409, 5.728, 9.247], [4.015, 5.354, 6.247], [6.361, 6.863, 8.825], [9.177, 10.267, 5.798], [10.265, 8.194, 9.849], [5.45, 0.562, 11.822], [8.077, 5.046, 7.968], [2.107, 1.12, 13.804], [4.178, 0.454, 10.878], [6.709, 4.621, 10.194], [9.362, 7.421, 10.959], [2.627, 4.86, 10.49], [1.33, 3.581, 14.883], [4.485, 0.821, 9.339], [2.13, 8.72, 9.443], [1.48, 4.658, 9.367], [4.184, 5.686, 7.856], [2.331, 8.809, 11.065], [8.884, 2.545, 8.08], [4.571, 6.675, 5.458], [6.017, 2.934, 6.222], [1.333, 4.062, 6.462], [6.839, 1.298, 11.466], [9.369, 5.72, 14.456], [7.423, 5.088, 12.766], [3.801, 9.438, 11.153], [9.097, 10.41, 7.438], [10.092, 2.53, 10.813], [2.568, 8.235, 5.478], [3.0, 1.446, 11.436], [8.727, 3.839, 7.106], [8.387, 8.449, 11.685], [6.975, 1.215, 9.814], [7.56, 3.459, 6.017], [10.28, 6.777, 13.688], [10.188, 4.301, 6.469], [6.362, 2.825, 11.921], [1.618, 2.688, 5.628], [0.97, 7.788, 8.83], [1.096, 6.177, 8.935], [1.699, 0.955, 12.317], [4.386, 8.223, 7.554], [1.387, 9.89, 11.891], [6.209, 0.022, 7.474], [9.847, 1.161, 9.929], [0.701, 8.116, 7.296], [10.209, 9.089, 5.277], [0.339, 3.732, 10.035], [3.374, 6.138, 11.232], [6.171, 10.5, 5.844], [0.667, 1.459, 7.734], [8.612, 6.286, 10.124], [4.185, 5.459, 12.399], [4.163, 6.987, 10.086], [5.818, 1.536, 5.382], [7.659, 10.104, 5.268], [1.819, 3.884, 7.984], [4.148, 8.184, 5.932], [5.887, 1.155, 8.583], [1.2, 8.951, 5.992], [4.926, 4.071, 5.829], [9.696, 1.158, 8.324], [5.078, 9.391, 5.342], [0.499, 1.973, 12.028], [7.37, 4.068, 11.564], [1.77, 10.483, 6.004], [5.759, 2.565, 7.792], [2.54, 8.739, 17.899], [5.232, 1.733, 22.991], [1.232, 8.737, 21.403], [7.694, 3.391, 19.642], [2.438, 5.116, 17.916], [6.387, 8.815, 19.312], [7.898, 6.983, 21.888], [7.817, 8.858, 17.794], [5.235, 5.232, 22.99], [4.089, -0.016, 23.413], [5.137, -0.042, 19.404], [6.531, 6.982, 23.36], [3.001, 6.819, 16.141], [1.234, 5.235, 21.402], [6.483, 8.736, 21.404], [10.314, 3.564, 19.374], [1.279, 3.483, 23.357], [9.008, 1.733, 21.599], [9.011, 5.234, 21.597], [3.75, 3.482, 18.257], [7.703, 7.069, 19.686], [7.941, 1.556, 17.788], [10.492, 5.385, 17.282], [6.349, 5.236, 19.294], [3.093, 0.146, 16.071], [10.393, 0.026, 19.045], [9.339, 3.484, 23.41], [0.941, 5.265, 19.298], [6.48, 1.735, 21.404], [4.091, 6.984, 23.412], [5.147, 8.764, 17.377], [2.384, 6.94, 19.695], [1.229, 1.732, 21.4], [10.484, 1.732, 22.987], [4.088, 3.484, 23.415], [2.346, -0.005, 19.736], [6.53, 3.482, 23.36], [10.487, 8.733, 22.991], [7.595, -0.036, 19.851], [10.483, 5.232, 22.988], [1.282, -0.015, 23.36], [8.864, 3.403, 17.815], [2.647, 3.484, 21.887], [3.761, 8.734, 21.6], [3.661, 0.002, 18.02], [6.483, 5.233, 21.403], [4.979, 5.153, 17.772], [5.276, 1.877, 14.41], [2.351, 3.478, 19.796], [9.341, -0.014, 23.415], [5.234, 8.734, 22.989], [7.897, -0.016, 21.889], [7.924, 5.244, 17.986], [1.012, 8.762, 19.242], [8.906, 7.04, 17.926], [5.214, 3.435, 19.621], [3.758, 1.734, 21.602], [3.761, 5.233, 21.6], [6.467, 1.638, 19.294], [6.531, -0.015, 23.362], [2.647, -0.017, 21.885], [3.702, 6.89, 18.027], [6.603, 8.669, 13.992], [9.009, 8.734, 21.607], [2.649, 6.984, 21.886], [8.126, 10.067, 15.522], [9.34, 6.981, 23.414], [1.281, 6.985, 23.359], [7.896, 3.484, 21.886], [7.683, 3.596, 15.965], [5.659, 2.913, 15.885], [0.941, 1.799, 19.282], [5.496, 4.55, 14.726], [10.359, 8.553, 17.349], [9.927, 8.342, 14.05], [10.243, 6.615, 12.079], [1.69, 8.784, 15.462], [2.44, 1.777, 17.918], [3.516, 3.389, 16.15], [8.742, 3.227, 11.326], [4.057, 3.362, 13.187], [9.388, 0.054, 17.132], [1.236, 6.53, 14.397], [10.456, 2.119, 17.291], [7.522, 6.926, 16.072], [2.335, 7.336, 11.732], [6.681, 8.709, 15.959], [1.665, 5.21, 15.898], [10.85, 0.205, 15.764], [1.74, 1.752, 15.802], [10.344, 7.002, 19.414], [8.259, 9.47, 13.376], [5.122, 1.825, 17.64], [5.21, 7.082, 19.405], [7.445, 5.273, 14.779]]}, "run_times": ["melt and quench of 2 cells with the learned potential PET-MAD, 64 runs (167 atoms): 2,457 to 5,868 s each on 4 vCPUs (AMD EPYC, Intel Xeon).", "r²SCAN relaxation, 128 runs (167 atoms): 83 to 925 s each on 16 vCPUs (AMD EPYC, Intel Xeon).", "HSE06 single point, 4 runs (167 atoms): 431 to 597 s each on 16 vCPUs (AMD EPYC)."]}